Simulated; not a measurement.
{"film": "amorphous In–Ga oxide (In:Ga = 2:1)", "defect": "one H in an oxygen vacancy", "method": "Plane-wave PAW DFT in VASP 6.6.1, with the potentials In_d, Ga_d_GW, Zn, O and H, at 450 eV, in a periodic amorphous cell of about 72 metal atoms, made self-consistent at the one k-point (¼, ¼, ¼). Each run begins with a rough one in PBEsol, which in a charged cell gives a BRMIX warning, as it starts from neutral atoms. Every run is a single point at a structure that r²SCAN relaxed in our DFT code, in a cell that a learned potential had quenched. A defect's structure is a minimum from a search about one site. It needn't be the lowest there, nor its charge the stable one. The cell has one defect for about 100 O, and a uniform background cancels any charge. Its O are matched to the perfect film's by the least movement, which also names any vacant site, and a distance from the defect is from the nearest of that site and its H. r²SCAN and LAK are meta-GGAs, and HSE06 is a screened hybrid. A quadrupole coupling, as NMR sees it, is C_Q = eQV_zz/h, where V_zz is the largest principal value in size of the electric field gradient at the nucleus, with the atoms at rest and no spin. η is that tensor's asymmetry, from 0 to 1, and near 1 the sign of C_Q means little. Q is 2.85783 for ²H, −25.58 for ¹⁷O, 772 for ¹¹⁵In, 107 for ⁷¹Ga and 122 for ⁶⁷Zn, in mb (Pyykkö, Mol. Phys. 116, 1328, 2018), the last good to 8%. The cores are frozen, so their polarisation is left out. The atoms described are any H, any hydroxyl's O, the nearest metal to any H on metal and, where electrons are trapped, the nearby metal or pair of metals whose spheres gain most s electrons in r²SCAN. Beside an H, those must also match the metals that hold the electrons in our DFT code. If that leaves no O or no metal, the most changed one is added, which is that within 4 Å whose 1s level the defect moves most, up or down. In, Ga and Zn count as bonded to O within 2.65, 2.35 and 2.5 Å, and to H within 2.45, 2.2 and 2.25, and H to O within 1.3.", "film's_making": "The film is modelled by 8 cubic, periodic and stoichiometric cells of 180 atoms, with no surface and no hydrogen of their own. A learned potential cooled each from a melt, at 10 K/ps from 1,900 to 700 K, at no pressure. r²SCAN relaxed the cells to zero pressure, though a cube keeps a shear stress of about 1 GPa, and aged them: it put a vacancy (neutral, and +2) or a proton at each O, or a hydride beside each metal atom, relaxed, undid that and relaxed again, and kept any form that was over 0.04 eV lower with no O–O or metal–metal bond. A wider search can still find lower ones. A sputtered or ALD film isn't made so, and its structure may differ.", "known_errors": "Against PySCF's r²SCAN with all electrons in 11 small molecules, the gradients at In, Ga and Zn were on average 10 to 12% too small with the usual potentials, and 2 to 4% with semicore ones, which free the next s and p shells. With either they were about 4% too small at O, and 3% too large at H. In four cells of amorphous InGaZnO₄, semicore potentials raised In's by 10%, Ga's by 9% and Zn's by 4%. No value here is corrected for that. In five defects' cells with the usual potentials, a cutoff of 600 eV or four k-points moved an element's in r²SCAN by under 1% on average. No larger cell was tried, and no second code has repeated a film.", "lab_check": "Against seven measured couplings of Zn, Ga and O in crystalline oxides and hydroxides, r²SCAN's median miss was 20%, which misses our bar of 15%, LAK's 20% and HSE06's 18%. r²SCAN's were 20 to 26% too small at three Ga, 43% at the one Zn, and up to 17% too large at three O. With semicore potentials, which we tried afterwards, its median miss was 18%. We found none at In or H, or in a film.", "series": "Quadrupole couplings: single H atoms in oxygen vacancies in amorphous In–Ga oxide (In:Ga = 2:1)", "cell": {"name": "cell 6, site 78", "atoms_with_no_defect": "In48 Ga24 O108", "side_Å": 13.28, "film's_density_g/cm³": 6.44}, "charge": "−1", "hydrogen_is": "H on metal", "metals_about_the_vacant_site_in_the_perfect_film": "In4", "atoms_within_4_Å_of_the_defect_or_described_below,_by_their_numbers_in_this_cell,_xyz_in_Å": "the vacant site: -0.29 -0.70 -0.53; H 179: 0.00 0.00 0.00; In 9: -1.46 1.08 -0.49; In 15: 1.65 0.69 -1.04; In 24: 0.47 -2.53 -1.50; In 13: -1.56 -1.68 1.18; O 112: 2.40 -0.08 0.87; O 133: -0.04 -2.97 0.64; O 115: -0.19 -0.25 2.56; O 153: -0.21 1.54 -2.12; Ga 50: -1.97 -1.24 -2.53; O 130: 1.90 -1.07 -2.09; O 108: -0.84 2.59 0.98; O 100: -2.66 0.14 1.18; Ga 49: 1.57 0.35 2.46; O 131: -2.98 0.04 -1.59; O 97: 2.05 2.68 -0.43; In 5: -1.60 1.40 2.77; O 166: -3.07 -2.92 0.44; O 159: -1.47 -0.45 -4.11; O 93: 2.19 -3.64 -0.42; O 81: 1.99 2.22 2.47; Ga 57: 1.81 -3.32 1.44; O 76: 1.70 -2.05 2.84; In 12: 0.16 0.93 -4.13; O 106: -2.59 2.89 -0.97", "about_this_form": ["A wider search in r²SCAN has since found a lower form at this site and charge.", "In r²SCAN this form's highest filled level lies over the conduction edge or within 0.3 eV of it, so in a larger cell the band may take its electrons.", "Its H is bonded as at charge +1, and metals nearby trap the two further electrons. Except in Ga-rich films with no In, such forms nearly always lie over their site's form at +1 in HSE06, even with the Fermi level at the conduction edge."], "nuclei": [{"nucleus": "²H of atom 179", "is": "an H on metal", "neighbours_(and_how_many_O_each_metal_has)": "In at 1.88 Å (5 O), In at 2.07 Å (5 O); nearest O at 2.55 and 2.58 Å", "C_Q_MHz": {"r²SCAN": 0.032, "LAK": 0.033, "HSE06": 0.033}, "η": {"r²SCAN": 0.97, "LAK": 0.96, "HSE06": 0.98}}, {"nucleus": "¹⁷O of atom 133", "is": "the most changed O within 4 Å", "neighbours_(and_how_many_O_each_metal_has)": "Ga at 2.04 Å (5 O), In at 2.07 Å (5 O), In at 2.24 Å (4 O), In at 2.27 Å (5 O)", "from_the_defect_Å": 2.57, "in_the_perfect_film": "Ga at 2.08 Å (5 O), In at 2.12 Å (6 O), In at 2.16 Å (5 O), In at 2.17 Å (5 O)", "moved_from_there_Å": 0.2, "in_the_perfect_film_in_r²SCAN": {"C_Q_MHz": 0.66, "η": 0.74}, "C_Q_MHz": {"r²SCAN": -2.32, "LAK": -2.15, "HSE06": -2.58}, "η": {"r²SCAN": 0.2, "LAK": 0.19, "HSE06": 0.16}}, {"nucleus": "¹¹⁵In of atom 9", "is": "the nearest metal to an H on metal", "neighbours": "O at 2.11, 2.15, 2.19, 2.19 and 2.26 Å; H at 1.88 Å; nearest metal Ga at 3.05 Å", "from_the_defect_Å": 1.88, "in_the_perfect_film": "O at 2.09, 2.15, 2.16, 2.20, 2.22 and 2.28 Å; nearest metal Ga at 3.13 Å", "moved_from_there_Å": 0.27, "in_the_perfect_film_in_r²SCAN": {"C_Q_MHz": -95, "η": 0.69}, "C_Q_MHz": {"r²SCAN": -77, "LAK": -79, "HSE06": -82}, "η": {"r²SCAN": 0.16, "LAK": 0.16, "HSE06": 0.13}}, {"nucleus": "¹¹⁵In of atom 24", "is": "a metal with a share of the trapped electrons", "neighbours": "O at 2.09, 2.13, 2.24 and 2.31 Å; nearest metal Ga at 2.95 Å", "from_the_defect_Å": 2.21, "in_the_perfect_film": "O at 2.06, 2.08, 2.16, 2.16 and 2.25 Å; nearest metal Ga at 3.15 Å", "moved_from_there_Å": 0.38, "s_electrons_gained_in_r²SCAN": 0.1, "in_the_perfect_film_in_r²SCAN": {"C_Q_MHz": 174, "η": 0.84}, "C_Q_MHz": {"r²SCAN": 94, "LAK": 98, "HSE06": 103}, "η": {"r²SCAN": 0.78, "LAK": 0.74, "HSE06": 0.79}}, {"nucleus": "⁷¹Ga of atom 50", "is": "a metal with a share of the trapped electrons", "neighbours": "O at 1.83, 1.88 and 1.90 Å; nearest metal In at 2.95 Å", "from_the_defect_Å": 2.68, "in_the_perfect_film": "O at 1.83, 1.84, 1.87 and 1.90 Å; nearest metal In at 3.31 Å", "moved_from_there_Å": 1.14, "s_electrons_gained_in_r²SCAN": 0.08, "in_the_perfect_film_in_r²SCAN": {"C_Q_MHz": 10.0, "η": 0.66}, "C_Q_MHz": {"r²SCAN": 18.4, "LAK": 16.9, "HSE06": 18.3}, "η": {"r²SCAN": 0.09, "LAK": 0.15, "HSE06": 0.1}}], "other_atoms_within_4_Å": {"columns": "the atom (and its neighbours), its distance from the defect in Å, C_Q in MHz in the perfect film in r²SCAN, the same here in r²SCAN, LAK and HSE06, and η here in r²SCAN", "rows": ["In 15 (5 O and 1 H, was 6 O) 2.07 -237 255 251 266 0.91", "In 13 (5 O, was 6 O) 2.34 123 -222 -222 -236 0.74", "O 112 (InGa2) 2.55 5.54 5.28 4.98 5.49 0.28", "O 115 (In2Ga2) 2.58 3.50 3.41 3.24 3.56 0.56", "O 153 (In4) 2.63 3.04 2.69 2.55 2.85 0.28", "O 130 (In2Ga) 2.71 5.19 5.79 5.37 6.02 0.64", "O 108 (In3Ga) 2.89 -2.36 -2.60 -2.46 -2.77 0.29", "O 100 (In4) 2.91 -3.12 3.48 3.34 3.61 0.88", "Ga 49 (4 O) 2.94 22.0 21.0 21.2 21.6 0.19", "O 131 (In2Ga) 2.99 -3.92 4.66 4.33 4.79 0.85", "O 97 (In4) 3.40 1.87 2.14 1.92 2.34 0.61", "In 5 (6 O) 3.49 -94 -94 -94 -99 0.97", "O 166 (In2Ga) 3.70 5.33 5.15 4.71 5.46 0.22", "O 159 (In2Ga) 3.78 5.73 5.84 5.43 6.11 0.45", "O 93 (InGa2) 3.85 4.36 4.63 4.40 4.80 0.15", "O 81 (In2Ga2) 3.87 3.41 3.44 3.25 3.53 0.58", "Ga 57 (5 O) 3.89 10.2 -10.7 -10.8 -11.2 0.46", "O 76 (InGa2) 3.89 4.70 4.44 4.26 4.57 0.34", "In 12 (6 O) 3.98 -180 -187 -184 -197 0.73", "O 106 (In3Ga) 4.00 -2.25 -2.44 -2.36 -2.53 0.75"]}, "run_times": ["r²SCAN ground state, with core levels and field gradients, in VASP, 2 runs (180 atoms): 545 to 693 s each on 16 vCPUs (AMD EPYC, Intel Xeon).", "LAK ground state, with core levels and field gradients, in VASP (180 atoms): 948 s on 16 vCPUs (AMD EPYC).", "HSE06 ground state, with core levels and field gradients, in VASP (180 atoms): 3,216 s on 16 vCPUs (AMD EPYC)."]}